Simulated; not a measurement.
{"formula": "LaCr2Al20", "space_group": "Fd-3m", "property": "magnetocrystalline anisotropy and orbital moments", "method": {"name": "r²SCAN with spin–orbit coupling, by second variation with a local stand-in for r²SCAN's exchange–correlation kernel in the spins' response", "program": "dft", "known_error": "We haven't tested its orbital moments against measurements."}, "notes": ["Orbital moments are means over a site's atoms, within atomic spheres, in second variation, and positive where parallel to the atom's spin.", "The finest k-mesh has 64 points, with 393 empty bands and a smearing of 0.1 eV.", "An element's sites are numbered as they come in the structure.", "The remaining notes are on the crystal's structure and ground state.", "r²SCAN puts the magnetic metals Cr, Fe and Co too low in energy beside many of their compounds, so one that has been made can seem unstable, most of all where that element is among its competing phases.", "r²SCAN can give a metal moments that are too large, or that the real one lacks, and can choose the wrong order."], "values": {"anisotropy_constant_MJ_per_m3": null, "spin_magnetisation_T": 0.09, "orbital_moments_μB": {"spins along a": {"Cr": -0.007}}}, "structure": {"origin_choice": 2, "cell": {"a": 14.443}, "sites": [["La", "8a", 0.125, 0.125, 0.125], ["Cr", "16d", 0.5, 0.5, 0.5], ["Al", "16c", 0, 0, 0], ["Al", "48f", 0.4894, 0.125, 0.125], ["Al", "96g", 0.0579, 0.0579, 0.3277]], "relaxed_in": "r²SCAN", "starting_structure": "a measured one from the Crystallography Open Database"}, "ground_state": {"method": "r²SCAN", "program": "dft", "energy_above_hull_meV_per_atom": 4, "magnetic_order": "ferromagnetic"}, "notes_on_the_results": {"notes": ["Spin–orbit coupling is added to the collinear state by second variation. In r²SCAN the spin moments within atomic spheres are Cr 1.76, Al2 −0.03 μB.", "The crystal and its order are cubic, so to second order in the coupling no direction is favoured. The fourth-order constant that is left isn't calculated. In a metal it is usually some hundredths of a MJ/m³, but can be much more where an atom has a large orbital moment."]}, "run_times": {"this_property": ["r²SCAN single point with force-theorem magnetic anisotropy (46 atoms, 4×4×4 k-mesh, spin-polarised): 78 s on 16 vCPUs (AMD EPYC)."]}}